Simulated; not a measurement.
{"material": "amorphous SiO₂/largely crystalline HfO₂ with an oxide layer of 50% Pr and 50% W", "family": "dipole layers between amorphous silica and largely crystalline hafnia", "design": {"dopant": "Pr", "codopant": "W", "share": 50}, "added_cations_1e14_per_cm2": {"Pr": 3.63, "W": 3.63}, "method": "Learned potentials made this structure. NEP89 quenched the two films, and PET-MAD relaxed them, and then, with every mass set to 25 u, melted the middle of the stack at 5000 K, held it at 3200 K for 4.5 ps, cooled it to 1400 K in 9 ps and then to 100 K, and relaxed it. r²SCAN in our DFT code at 500 eV (PAW, Γ point, dipole correction) then relaxed it for up to 12 steps, towards 0.12 eV/Å. Atoms tagged 0 stayed where the potentials put them, and those tagged 2 moved as one body. The undoped stacks' and crystalline oxides' values were calculated beforehand in our DFT code, with the same PAW files. A threshold shift is the vacuum step of a blank, which is the same stack with a layer of HfO₂, less this stack's. The learned potential is poor for open 4f shells, so it melted La in place of Pr, and only the DFT relaxation tells the two apart. There Pr is trivalent, with its 4f electrons held in the core, so their levels are left out of the gap.", "check_against_measurements": "This method missed its check: for six elements, differences between mean shifts were 0.32 V off, where 0.25 was allowed and predicting no change gives 0.44. That supports a large change's direction, and not its size. The other quantities are unchecked. No measured shift was compared for Pr. No measured shift was compared for W.", "limits": "There is no silicon channel, gate metal or fixed charge, and the layer was put at the interface by hand. The potentials have no explicit long-range electrostatics. PET-MAD's energies favour large dipoles more than r²SCAN's do, so it probably exaggerates differences between layers. The slab's free faces can set its gap. The melt's height is fixed by an assumed volume for each oxide, which the added thickness mostly repeats.", "note": "This is one small glass. Its step scatters from glass to glass by 0.6 to 1.2 V, depending on the layer, so only the mean of many is a prediction. A state's shares are as our DFT code divides it among the atoms, and another division would give other shares.", "caution": "Some of these results are doubtful; see the notes after them.", "zero_of_the_shifts": "The blank only adds HfO₂ to HfO₂, which should shift nothing, yet its vacuum step lies 0.26 ± 0.05 V from that of the stack with no layer, for an unknown cause. So the zero of these shifts is unsure by about that much, and those from the blank were mostly more negative than the measured ones.", "threshold_shift_of_all_cells_V": {"mean": -0.408, "standard_error": 0.081, "cells": 127, "mean_from_the_stack_with_no_layer": -0.145}, "r2SCAN": {"vacuum_step_hafnia_less_silica_eV": -0.099, "slab_gap_eV": 2.75, "highest_filled_state_shares": {"O": 0.95, "Si": 0.0, "Hf": 0.04, "W": 0.0, "Pr": 0.0}, "lowest_empty_state_shares": {"O": 0.42, "Si": 0.02, "Hf": 0.0, "W": 0.55, "Pr": 0.0}, "threshold_shift_V": -1.319, "largest_force_left_eV_per_angstrom": 0.103, "dopants": {"Pr": {"effective_coordination_number": 5.13, "oxygen_bond_angstrom": 2.377, "share_of_its_oxygens_on_Si": 0.58, "share_of_its_oxygens_on_Hf": 0.32}, "W": {"effective_coordination_number": 4.45, "oxygen_bond_angstrom": 1.833, "share_of_its_oxygens_on_Si": 0.26, "share_of_its_oxygens_on_Hf": 0.32}}, "Si_O_Si_bridges": 40, "oxygens_on_one_Si": 16, "O_O_bonds": 0}, "structure_from_the_learned_potentials": {"cell_angstrom": [10.5, 10.5, 30.0], "elements": "O O O O O O Si O O O O O Si Si O O Si O O Si O O Si Si O O O Si O Si Si O O O O O Si O O O Si O O Si Si Si O Si Si Si Si Si O O Si Si O O O O O Si O O Si O O O O O O O Hf O Hf Hf O Hf Hf Hf O Hf O O O O O O O Hf Hf O Hf Hf O O O O Hf O O O Hf O O O O Hf O O O O O Hf O O O Hf Hf Hf O Hf O O O Hf Hf O O O O O O O O O O Hf Hf O O O Hf O O O O O O O W O W O Pr O O Pr O O O O O Pr Pr O W W O O", "tags": "11011101000011110100001111110101011001101010001011111001111110011000000121112121222212212121211121221121211211122111211112222122112212222121112211111111111111111111111111", "positions_angstrom": [[8.646, 3.709, 11.333], [4.35, 2.906, 9.373], [5.738, 10.232, 6.231], [8.661, 7.705, 14.116], [4.875, 1.328, 13.372], [3.829, 8.534, 12.515], [6.43, 6.566, 7.46], [2.56, 7.004, 14.411], [1.25, 0.537, 7.344], [0.655, 1.933, 5.224], [3.642, 8.702, 6.669], [6.142, 5.999, 8.981], [9.143, 5.078, 12.126], [5.065, 6.714, 9.935], [10.061, 1.33, 9.011], [6.114, 9.988, 12.094], [0.728, 7.141, 7.86], [2.186, 1.755, 9.465], [9.621, 7.134, 5.314], [8.644, 1.46, 8.199], [10.139, 5.967, 7.618], [3.02, 0.403, 5.551], [7.378, 6.769, 13.831], [9.932, 10.428, 11.932], [9.766, 6.23, 11.13], [8.739, 0.99, 11.452], [9.914, 8.94, 11.225], [4.522, 10.135, 19.302], [0.461, 9.756, 5.119], [5.416, 8.521, 12.266], [0.999, 1.764, 8.381], [4.388, 5.533, 10.854], [2.16, 6.698, 7.208], [0.858, 7.46, 9.456], [10.167, 4.706, 13.274], [4.944, 6.432, 6.745], [1.363, 0.512, 5.728], [7.77, 2.335, 9.253], [9.389, 10.233, 13.515], [7.773, 0.113, 7.972], [3.767, 1.358, 9.35], [8.379, 9.39, 5.802], [5.805, 4.95, 17.415], [7.14, 9.61, 6.859], [4.124, 10.233, 6.609], [3.674, 7.267, 7.38], [0.699, 1.939, 18.736], [10.28, 2.947, 6.209], [0.234, 7.529, 10.966], [8.933, 9.195, 14.708], [2.379, 8.136, 13.222], [7.996, 2.318, 10.86], [1.951, 4.666, 9.686], [0.056, 8.493, 7.265], [9.87, 8.713, 5.812], [5.404, 0.948, 11.921], [6.142, 7.736, 13.447], [1.46, 7.442, 12.052], [7.73, 5.737, 12.665], [8.299, 0.723, 18.51], [6.505, 2.097, 11.538], [9.252, 5.818, 6.262], [8.962, 2.128, 6.747], [5.752, 7.786, 10.871], [2.921, 7.296, 16.068], [9.746, 4.379, 5.618], [3.961, 7.389, 8.975], [6.796, 8.162, 7.523], [7.65, 5.815, 6.667], [4.055, 0.388, 8.102], [0.745, 3.134, 7.524], [0.819, 0.656, 11.814], [5.175, 6.722, 23.351], [8.08, 9.339, 20.523], [6.999, 0.507, 20.199], [10.391, 5.653, 20.496], [5.175, 2.838, 24.824], [6.887, 7.616, 20.608], [3.425, 4.134, 24.454], [1.553, 0.023, 19.026], [1.675, 2.839, 24.827], [6.926, 9.385, 24.452], [10.425, 0.355, 23.066], [6.925, 2.884, 22.87], [8.594, 7.614, 17.647], [5.178, 8.09, 24.822], [5.175, 0.031, 24.876], [7.531, 9.84, 15.236], [3.423, 2.884, 22.87], [2.038, 4.866, 18.31], [3.425, 9.385, 24.452], [10.36, 0.341, 20.333], [6.923, 4.134, 24.454], [10.469, 2.403, 20.572], [0.239, 8.755, 18.864], [1.199, 4.155, 20.174], [3.425, 0.356, 23.063], [5.808, 10.455, 18.372], [8.673, 6.721, 23.352], [10.429, 8.135, 22.866], [6.448, 2.566, 16.466], [8.393, 1.718, 21.207], [10.426, 9.382, 24.453], [1.807, 1.839, 21.273], [3.426, 5.607, 23.065], [8.963, 3.533, 18.057], [5.348, 9.57, 20.626], [1.675, 6.72, 23.35], [1.572, 0.315, 17.047], [9.141, 4.101, 20.81], [5.079, 4.172, 20.931], [8.676, 8.089, 24.823], [8.675, 0.031, 24.881], [7.104, 3.648, 20.93], [3.516, 0.936, 19.44], [3.637, 3.775, 18.92], [10.426, 2.882, 22.872], [0.512, 1.895, 16.638], [10.235, 8.96, 20.831], [3.662, 2.652, 20.646], [10.402, 6.28, 16.024], [5.176, 1.471, 23.352], [3.426, 8.134, 22.868], [1.675, 5.28, 24.878], [5.175, 5.28, 24.879], [5.088, 5.452, 19.304], [1.675, 1.471, 23.354], [8.676, 2.84, 24.827], [7.016, 5.534, 20.147], [5.388, 1.636, 21.218], [8.672, 5.28, 24.88], [6.924, 5.607, 23.065], [1.449, 6.807, 21.246], [6.929, 8.135, 22.867], [1.675, 8.089, 24.821], [6.928, 0.359, 23.064], [1.676, 0.03, 24.88], [3.164, 7.866, 20.666], [10.424, 4.134, 24.456], [7.158, 3.71, 14.398], [5.031, 6.933, 21.25], [5.918, 7.415, 18.88], [8.677, 1.472, 23.355], [10.423, 5.607, 23.066], [2.828, 3.393, 12.004], [9.976, 9.051, 15.914], [1.169, 2.302, 14.785], [4.341, 7.994, 16.122], [4.473, 4.238, 14.963], [1.71, 8.038, 16.83], [6.031, 4.402, 15.668], [6.798, 6.129, 15.233], [7.88, 2.255, 17.662], [1.14, 3.786, 16.896], [6.372, 8.425, 16.896], [1.81, 9.448, 13.869], [2.818, 5.76, 16.617], [2.385, 1.052, 13.38], [4.258, 0.744, 10.762], [0.328, 6.138, 18.622], [8.979, 1.721, 16.133], [1.776, 9.349, 20.908], [8.938, 7.031, 21.156], [7.43, 1.48, 14.254], [1.38, 4.72, 14.738], [3.384, 9.044, 18.94], [3.33, 4.071, 10.481], [10.33, 7.621, 17.169], [3.25, 6.331, 19.325], [6.769, 2.589, 19.231]]}, "structure_after_r2SCAN": {"cell_angstrom": [10.5, 10.5, 30.0], "elements": "O O O O O O Si O O O O O Si Si O O Si O O Si O O Si Si O O O Si O Si Si O O O O O Si O O O Si O O Si Si Si O Si Si Si Si Si O O Si Si O O O O O Si O O Si O O O O O O O Hf O Hf Hf O Hf Hf Hf O Hf O O O O O O O Hf Hf O Hf Hf O O O O Hf O O O Hf O O O O Hf O O O O O Hf O O O Hf Hf Hf O Hf O O O Hf Hf O O O O O O O O O O Hf Hf O O O Hf O O O O O O O W O W O Pr O O Pr O O O O O Pr Pr O W W O O", "tags": "11011101000011110100001111110101011001101010001011111001111110011000000121112121222212212121211121221121211211122111211112222122112212222121112211111111111111111111111111", "positions_angstrom": [[8.684, 3.742, 11.257], [4.36, 2.93, 9.347], [5.738, 10.232, 6.231], [8.729, 7.73, 14.003], [4.874, 1.333, 13.348], [3.875, 8.54, 12.475], [6.43, 6.566, 7.46], [2.584, 6.976, 14.327], [1.25, 0.537, 7.344], [0.655, 1.933, 5.224], [3.642, 8.702, 6.669], [6.142, 5.999, 8.981], [9.195, 5.098, 12.07], [5.081, 6.739, 9.938], [10.062, 1.323, 9.0], [6.15, 10.019, 12.081], [0.728, 7.141, 7.86], [2.197, 1.756, 9.441], [9.621, 7.134, 5.314], [8.644, 1.46, 8.199], [10.139, 5.967, 7.618], [3.02, 0.403, 5.551], [7.443, 6.781, 13.773], [9.975, 10.466, 11.913], [9.778, 6.272, 11.071], [8.768, 1.019, 11.43], [9.959, 8.981, 11.2], [4.525, 10.104, 19.168], [0.461, 9.756, 5.119], [5.462, 8.543, 12.233], [0.999, 1.764, 8.381], [4.429, 5.569, 10.889], [2.16, 6.698, 7.208], [0.878, 7.487, 9.433], [10.262, 4.721, 13.166], [4.944, 6.432, 6.745], [1.363, 0.512, 5.728], [7.766, 2.34, 9.236], [9.41, 10.276, 13.485], [7.773, 0.113, 7.972], [3.778, 1.38, 9.34], [8.379, 9.39, 5.802], [5.862, 4.878, 17.314], [7.14, 9.61, 6.859], [4.124, 10.233, 6.609], [3.674, 7.267, 7.38], [0.694, 1.902, 18.644], [10.28, 2.947, 6.209], [0.257, 7.558, 10.943], [8.982, 9.194, 14.663], [2.416, 8.13, 13.165], [8.021, 2.346, 10.846], [2.017, 4.693, 9.678], [0.056, 8.493, 7.265], [9.87, 8.713, 5.812], [5.426, 0.969, 11.907], [6.195, 7.73, 13.38], [1.512, 7.452, 11.98], [7.779, 5.734, 12.617], [8.294, 0.661, 18.383], [6.537, 2.114, 11.542], [9.252, 5.818, 6.262], [8.962, 2.128, 6.747], [5.787, 7.852, 10.806], [2.964, 7.275, 15.981], [9.746, 4.379, 5.618], [3.961, 7.389, 8.975], [6.796, 8.162, 7.523], [7.65, 5.815, 6.667], [4.055, 0.388, 8.102], [0.745, 3.134, 7.524], [0.851, 0.713, 11.777], [5.196, 6.69, 23.25], [8.089, 9.29, 20.408], [7.021, 0.457, 20.084], [10.414, 5.607, 20.415], [5.196, 2.806, 24.724], [6.923, 7.553, 20.508], [3.446, 4.102, 24.354], [1.564, 0.001, 18.929], [1.696, 2.806, 24.726], [6.948, 9.353, 24.351], [10.446, 0.323, 22.965], [6.946, 2.852, 22.769], [8.609, 7.568, 17.464], [5.199, 8.058, 24.721], [5.196, -0.002, 24.776], [7.565, 9.799, 15.19], [3.444, 2.851, 22.769], [2.066, 4.862, 18.228], [3.446, 9.352, 24.351], [10.37, 0.307, 20.255], [6.944, 4.102, 24.353], [10.48, 2.364, 20.48], [0.238, 8.744, 18.754], [1.21, 4.118, 20.064], [3.446, 0.324, 22.962], [5.798, 10.4, 18.213], [8.694, 6.688, 23.251], [10.45, 8.103, 22.765], [6.467, 2.513, 16.328], [8.393, 1.675, 21.098], [10.447, 9.35, 24.352], [1.828, 1.804, 21.165], [3.448, 5.575, 22.964], [8.975, 3.489, 17.936], [5.356, 9.566, 20.495], [1.696, 6.688, 23.249], [1.619, 0.323, 16.954], [9.154, 4.06, 20.724], [5.102, 4.141, 20.828], [8.697, 8.057, 24.722], [8.696, -0.001, 24.78], [7.117, 3.594, 20.832], [3.538, 0.911, 19.333], [3.649, 3.746, 18.822], [10.447, 2.85, 22.771], [0.537, 1.886, 16.563], [10.255, 8.926, 20.728], [3.684, 2.623, 20.538], [10.462, 6.247, 15.928], [5.198, 1.439, 23.251], [3.448, 8.101, 22.767], [1.696, 5.248, 24.776], [5.196, 5.248, 24.778], [5.123, 5.414, 19.196], [1.696, 1.438, 23.253], [8.698, 2.808, 24.726], [7.044, 5.483, 20.042], [5.427, 1.621, 21.11], [8.693, 5.248, 24.78], [6.945, 5.574, 22.964], [1.48, 6.766, 21.148], [6.95, 8.103, 22.766], [1.696, 8.057, 24.72], [6.949, 0.326, 22.963], [1.697, -0.002, 24.779], [3.195, 7.841, 20.567], [10.445, 4.102, 24.355], [7.274, 3.702, 14.331], [5.062, 6.906, 21.153], [5.954, 7.368, 18.784], [8.698, 1.44, 23.254], [10.444, 5.574, 22.966], [2.876, 3.372, 11.978], [10.051, 9.045, 15.838], [1.251, 2.326, 14.728], [4.379, 7.975, 15.992], [4.567, 4.29, 14.806], [1.751, 8.01, 16.745], [6.112, 4.4, 15.553], [6.883, 6.144, 15.178], [7.879, 2.212, 17.555], [1.161, 3.778, 16.84], [6.394, 8.432, 16.828], [1.829, 9.437, 13.805], [2.876, 5.739, 16.532], [2.427, 1.044, 13.37], [4.284, 0.764, 10.744], [0.354, 6.137, 18.546], [9.013, 1.677, 16.028], [1.789, 9.307, 20.799], [8.964, 6.993, 21.056], [7.479, 1.433, 14.191], [1.434, 4.721, 14.715], [3.389, 9.012, 18.834], [3.386, 4.099, 10.485], [10.366, 7.584, 17.083], [3.292, 6.311, 19.234], [6.782, 2.549, 19.11]]}, "notes_on_the_results": {"known_limit": "Where our DFT code holds a lanthanide's 4f shell in the core, it uses pslibrary's PAW files with an added f projector. That projector was set by agreement with VASP, so a repeat in VASP isn't wholly independent. "}, "run_times": ["melt and quench of 2 cells with the learned potential PET-MAD, 64 runs (170 atoms): 2,576 to 5,684 s each on 4 vCPUs (AMD EPYC, Intel Xeon).", "r²SCAN relaxation in our DFT code, 128 runs (170 atoms): 158 to 1,750 s each on 16 vCPUs (AMD EPYC, Intel Xeon).", "HSE06 single point in our DFT code, 4 runs (170 atoms): 580 to 999 s each on 16 vCPUs (AMD EPYC, Intel Xeon)."]}